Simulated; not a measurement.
{"formula": "C2H8N10O4", "space_group": "P2_1/c", "property": "band gap", "method": {"name": "HSE06, without phonons or spin–orbit coupling, but for the values that name the coupling", "program": "dft", "known_error": "In our tests on crystals of molecules or rare-gas atoms, HSE06's gap was 2 to 4.6 eV narrower than our G₀W₀'s and 3.8 narrower than one measured band gap, though 0.3 above one edge of absorption."}, "notes": ["HSE06's band edges were sought on its k-mesh, at points where the ground state's bands lie at or near their edges, and where its own levels pointed to a narrower gap. So a place that symmetry doesn't fix is usually taken from those bands, and is only rough.", "Coordinates of k are in the reciprocal axes of the conventional cell."], "structure": {"cell": {"a": 5.509, "b": 11.305, "c": 6.35, "beta": 95.93}, "sites": [["C", "4e", 0.1028, 0.0331, 0.4735], ["H", "4e", 0.0327, 0.1624, 0.8732], ["H", "4e", 0.1971, 0.5645, 0.4534], ["H", "4e", 0.2758, 0.6939, 0.3475], ["H", "4e", 0.4399, 0.6397, 0.5654], ["O", "4e", 0.1153, 0.7135, 0.6094], ["O", "4e", 0.2648, 0.0926, 0.8231], ["N", "4e", 0.1738, 0.0522, 0.2819], ["N", "4e", 0.2624, 0.0879, 0.6166], ["N", "4e", 0.2655, 0.6482, 0.486], ["N", "4e", 0.3768, 0.1176, 0.3133], ["N", "4e", 0.4333, 0.1399, 0.5143]], "relaxed_in": "r²SCAN+rVV10", "starting_structure": "a measured one from the Crystallography Open Database"}, "values": {"band_gap_eV": 4.77, "gap_type": "indirect", "valence_top_at": "near k = (0.07, 0, 0.35)", "conduction_bottom_at": "near k = (0.5, 0, −0.33)", "least_direct_gap_eV": 4.85, "least_direct_gap_at": "zone-boundary point k = (0.5, 0, 0)", "band_gap_with_spin_orbit_eV": 4.77}, "ground_state": {"method": "r²SCAN+rVV10", "program": "dft", "energy_above_hull_meV_per_atom": 495, "band_gap_eV": 3.83, "magnetic_order": "none"}, "notes_on_the_results": {"notes": ["Spin–orbit coupling doesn't change the gap in r²SCAN on this structure, and so is taken not to change HSE06's."]}, "run_times": {"this_property": ["HSE06 single point with band energies (48 atoms, 18 k-points, bands at 8 k-points): 19 s on 16 vCPUs (AMD EPYC).", "r²SCAN single point (48 atoms, 24 k-points): 13 s on 4 vCPUs (AMD EPYC).", "r²SCAN single point (48 atoms, 108 k-points): 7 s on 16 vCPUs (AMD EPYC).", "r²SCAN single point with band energies, 3 runs (48 atoms, 24 k-points): from 6 s (bands at 10 k-points) to 16 s (bands at 78 k-points) on 16 vCPUs (AMD EPYC), summing to 30 s.", "r²SCAN+SOC single point with band energies (48 atoms, 24 k-points, with a search for the band edges over many further k-points): 26 s on 16 vCPUs (AMD EPYC).", "Together these used 23 vCPU-minutes.", "Of these, the runs added for a study of the band edges with spin–orbit coupling (methods run: r²SCAN, r²SCAN+SOC) used 18 vCPU-minutes.", "A calculation may also rest on runs that weren't added for it."]}}